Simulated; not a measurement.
{"formula": "BaNi3Si2", "space_group": "P6_3/mmc", "property": "relaxed structure and formation energy", "method": {"name": "r²SCAN", "program": "dft", "known_error": "On alloys and other crystals with few anions or none in our tests, it missed measured formation enthalpies by 0.05 eV per atom and volumes by 1.5% on average. Its competing phases and elements may have used one too. Put on one zero, their energies agreed within 0.13 meV per atom in nine of ten, but about one magnetic run in fifty ended in another state."}, "notes": ["A learned potential took the relaxation's first steps, and DFT finished it. No distortion of lower symmetry was looked for, except any that an order of spins or orbitals brings, so the crystal may be unstable against one.", "The hull is built from a list of measured and predicted phases of these elements, in the same method. Most of those were relaxed by a learned potential and then loosely by DFT, which in a few left the potential's cell as it was.", "In our tests the cohesive energies of 22 transition metals missed by 0.4 eV per atom on average, and a compound carries its elements' errors in proportion.", "The states at the Fermi level are averaged over about 0.1 eV.", "A label such as Ni1 counts that element's sites, in the structure's order.", "The formation energy is relative to bcc Ba, ferromagnetic fcc Ni and diamond Si.", "Our list of phases has no other structure of this formula, so none was compared."], "values": {"formation_energy_eV_per_atom": -0.494, "energy_above_hull_meV_per_atom": 41, "cohesive_energy_eV_per_atom": 4.72, "band_gap_eV": 0.0, "states_at_fermi_level_per_eV_per_atom": 0.59, "unenhanced_sommerfeld_coefficient_mJ_per_K2_per_mol_of_atoms": 1.38, "density_g_per_cm3": 6.09, "volume_Å3_per_atom": 16.8, "magnetic_order": "none", "dimensions_of_bonding": 3, "is_polar": false, "nearest_neighbours_Å": {"Ni–Si": 2.28, "Ni–Ni": 2.53, "Ba–Si": 3.4}, "neighbours": {"Ba": "6 Si at 3.40 Å, 8 Ni (6 at 3.49 and 2 at 3.73 Å) and 6 Ba at 3.95 Å", "Ni1": "6 Ni at 2.53 Å and 6 Si at 2.58 Å", "Ni2": "4 Si (3 at 2.28 and 1 at 2.30 Å), 3 Ni at 2.53 Å and 3 Ba at 3.49 Å [3 more Ni at 3.16 Å]", "Si": "7 Ni (3 at 2.28, 1 at 2.30 and 3 at 2.58 Å), 3 Si at 3.32 Å and 3 Ba at 3.40 Å"}, "lowest_mixture_of_other_formulas": [{"formula": "BaNi2Si2", "space_group": "Cmcm", "share_of_atoms": 0.417, "formation_energy_eV_per_atom": -0.594, "structure_is_from": "the Materials Project"}, {"formula": "BaNi2Si", "space_group": "Pmmn", "share_of_atoms": 0.333, "formation_energy_eV_per_atom": -0.467, "structure_is_from": "OQMD"}, {"formula": "Ni2Si", "space_group": "Pnma", "share_of_atoms": 0.25, "formation_energy_eV_per_atom": -0.529, "structure_is_from": "the Materials Project"}], "energy_above_that_mixture_meV_per_atom": 41}, "structure": {"cell": {"a": 3.948, "c": 14.931}, "sites": [["Ba", "2b", 0, 0, 0.25], ["Ni", "2a", 0, 0, 0], ["Ni", "4f", "1/3", "2/3", 0.0733], ["Si", "4f", "1/3", "2/3", 0.5806]], "relaxed_in": "r²SCAN", "before_relaxation": {"source": "a calculated one from the Alexandria database", "space_group": "P6_3/mmc", "cell": {"a": 3.99, "c": 14.913}, "sites": [["Ba", "2b", 0, 0, 0.25], ["Ni", "2a", 0, 0, 0], ["Ni", "4f", "1/3", "2/3", 0.0765], ["Si", "4f", "1/3", "2/3", 0.58]]}}, "notes_on_the_results": {"notes": ["The relaxed crystal is itself among the listed phases, one from Alexandria.", "No lower state came from starting with parallel or opposed spins. The first, coarse run had moments, which died in the relaxation."]}, "run_times": {"relaxation_and_ground_state": ["The learned potential PET-OMat, first guess at the structure, which DFT may not use (12 atoms): 8 s on 4 vCPUs (Intel Xeon).", "r²SCAN single point, 12 runs (12 atoms): from 8 s (300 k-points, light settings) to 37 s (243 k-points, spin-polarised, light settings) on 4 vCPUs, summing to 3.7 min.", "r²SCAN single point, 6 runs (light settings): from 4 s (12 atoms, 243 k-points, spin-polarised) to 40 s (24 atoms, 150 k-points, spin-polarised) on 16 vCPUs, summing to 2.0 min.", "r²SCAN relaxation, 2 runs (12 atoms, 300 k-points, spin-polarised, 6 steps): 56 to 62 s each on 4 vCPUs (Intel Xeon 6975P-C).", "r²SCAN single point with band energies (12 atoms, 300 k-points, bands at 123 k-points): 31 s on 4 vCPUs (Intel Xeon 6975P-C).", "Together these used 58 vCPU-minutes."]}}